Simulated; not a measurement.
{"material": "amorphous SiO₂/largely crystalline HfO₂ with an oxide layer of 75% Al and 25% Pb", "family": "dipole layers between amorphous silica and largely crystalline hafnia", "design": {"dopant": "Pb", "codopant": "Al", "share": 75}, "added_cations_1e14_per_cm2": {"Al": 5.44, "Pb": 1.81}, "method": "Learned potentials made this structure. NEP89 quenched the two films, and PET-MAD relaxed them, and then, with every mass set to 25 u, melted the middle of the stack at 5000 K, held it at 3200 K for 4.5 ps, cooled it to 1400 K in 9 ps and then to 100 K, and relaxed it. r²SCAN at 500 eV (PAW, Γ point, dipole correction) then relaxed it for up to 12 steps, towards 0.12 eV/Å. Atoms tagged 0 stayed where the potentials put them, and those tagged 2 moved as one body. The undoped stacks' and crystalline oxides' values were calculated beforehand in the DFT code, with the same PAW files. A threshold shift is the vacuum step of a blank, which is the same stack with a layer of HfO₂, less this stack's.", "check_against_measurements": "This method missed its check: for six elements, differences between mean shifts were 0.32 V off, where 0.25 was allowed and predicting no change gives 0.44. That supports a large change's direction, and not its size. The other quantities are unchecked. Measured with Al alone, in other stacks: +40 mV for each 10¹⁴/cm² (Suarez-Segovia et al., IEEE Electron Device Letters), and +0.12 V for 0.56 nm of its oxide (Zheng et al., IEEE Transactions on Electron Devices, 2022). No measured shift was compared for Pb.", "limits": "There is no silicon channel, gate metal or fixed charge, and the layer was put at the interface by hand. The potentials have no explicit long-range electrostatics. PET-MAD's energies favour large dipoles more than r²SCAN's do, so it probably exaggerates differences between layers. The slab's free faces can set its gap. The melt's height is fixed by an assumed volume for each oxide, which the added thickness mostly repeats.", "note": "This is one small glass. Its step scatters from glass to glass by 0.6 to 1.2 V, depending on the layer, so only the mean of many is a prediction. A state's shares are as the DFT code divides it among the atoms, and another division would give other shares.", "zero_of_the_shifts": "The blank only adds HfO₂ to HfO₂, which should shift nothing, yet its vacuum step lies 0.26 ± 0.05 V from that of the stack with no layer, for an unknown cause. So the zero of these shifts is unsure by about that much, and those from the blank were mostly more negative than the measured ones. This layer's mean shift is negative from the blank and positive from the stack with no layer, so the calculation doesn't show which way it moves a threshold.", "threshold_shift_of_all_cells_V": {"mean": -0.208, "standard_error": 0.081, "cells": 128, "mean_from_the_stack_with_no_layer": 0.057}, "r2SCAN": {"vacuum_step_hafnia_less_silica_eV": -1.26, "slab_gap_eV": 3.944, "highest_filled_state_shares": {"Si": 0.0, "O": 0.82, "Hf": 0.03, "Pb": 0.13, "Al": 0.02}, "lowest_empty_state_shares": {"Si": 0.02, "O": 0.37, "Hf": 0.0, "Pb": 0.6, "Al": 0.01}, "threshold_shift_V": -0.519, "largest_force_left_eV_per_angstrom": 0.094, "dopants": {"Al": {"effective_coordination_number": 4.19, "oxygen_bond_angstrom": 1.812, "share_of_its_oxygens_on_Si": 0.22, "share_of_its_oxygens_on_Hf": 0.56}, "Pb": {"effective_coordination_number": 2.65, "oxygen_bond_angstrom": 2.257, "share_of_its_oxygens_on_Si": 0.17, "share_of_its_oxygens_on_Hf": 0.33}}, "Si_O_Si_bridges": 46, "oxygens_on_one_Si": 5, "O_O_bonds": 0}, "structure_from_the_learned_potentials": {"cell_angstrom": [10.5, 10.5, 29.0], "elements": "Si O O Si O O O O O O O O O O Si O O O O Si O Si O Si O O O Si O O Si O Si Si O O O O O Si O O Si Si Si Si Si O O O O O O Si Si O O O Si Si Si Si O O O O O O Si Si O O O O O Hf O O Hf Hf O O O Hf Hf O Hf O Hf O O Hf O O O O O O O O O O Hf Hf O Hf O Hf Hf Hf O O Hf O O O O O O O O Hf O O O O O O Hf O O Hf O Hf Hf O Hf O Hf Hf Hf O O O Pb O Al Al O O O O O O Al Al O Al Al O O Pb O", "tags": "0110000011001011011111110101001001100110111010111110011011000011000001101222211212122212221112222212212111211111211122111211212112221111222121221111111111111111111", "positions_angstrom": [[5.218, 5.362, 8.135], [1.248, 6.142, 11.737], [8.12, 3.868, 9.422], [4.324, 3.213, 6.246], [1.137, 1.319, 6.062], [6.629, 0.207, 6.264], [0.399, 10.289, 8.216], [4.559, 6.758, 7.576], [0.232, 3.674, 9.689], [9.089, 0.174, 12.6], [2.836, 3.386, 5.604], [2.194, 7.564, 6.792], [0.975, 8.061, 9.897], [7.838, 1.337, 8.381], [1.795, 3.916, 9.236], [9.756, 6.018, 10.104], [4.456, 1.588, 6.374], [9.374, 9.378, 10.224], [5.435, 8.513, 13.1], [8.898, 1.757, 12.255], [5.106, 5.325, 9.753], [4.437, 9.776, 9.603], [3.594, 0.01, 10.802], [5.999, 2.05, 11.931], [0.028, 6.51, 5.643], [6.351, 0.321, 12.068], [10.154, 7.907, 7.797], [0.844, 6.489, 10.226], [5.563, 3.87, 5.37], [4.366, 4.037, 7.668], [1.209, 2.445, 13.297], [4.326, 9.26, 6.423], [7.028, 4.199, 6.072], [9.509, 4.672, 9.214], [10.24, 8.411, 12.749], [3.38, 8.829, 8.788], [7.637, 2.713, 6.28], [5.559, 8.906, 10.411], [4.432, 8.177, 15.877], [1.472, 2.885, 6.34], [3.068, 3.622, 10.243], [7.691, 8.516, 11.922], [6.216, 9.256, 11.874], [0.607, 7.782, 6.473], [2.232, 5.471, 12.818], [0.201, 0.11, 6.594], [9.18, 9.212, 11.851], [5.505, 3.75, 11.798], [10.099, 2.523, 13.015], [5.908, 0.077, 15.105], [1.881, 1.408, 12.215], [1.792, 2.91, 7.932], [9.182, 0.542, 6.283], [4.332, 4.464, 10.937], [7.783, 2.281, 9.665], [9.522, 5.233, 7.693], [6.333, 2.062, 10.3], [10.221, 7.068, 15.646], [10.381, 8.952, 9.029], [7.81, 1.194, 6.779], [5.103, 0.162, 6.816], [3.623, 8.076, 7.362], [1.76, 5.582, 9.164], [8.965, 1.812, 10.66], [5.194, 0.178, 8.424], [0.514, 9.245, 5.759], [6.644, 5.122, 7.367], [0.252, 3.848, 5.867], [9.777, 5.136, 6.106], [3.335, 0.681, 12.263], [1.794, 3.937, 13.131], [8.309, 4.967, 5.384], [1.548, 1.833, 14.749], [5.368, 8.51, 21.806], [5.369, 5.791, 21.621], [1.871, 7.046, 23.203], [1.87, 5.792, 21.621], [1.935, 2.609, 18.208], [6.964, 8.766, 18.312], [5.366, 1.79, 23.195], [5.534, 10.283, 17.835], [3.616, 0.497, 23.559], [3.685, 9.927, 19.712], [7.117, 9.628, 22.092], [0.118, 4.383, 22.109], [1.865, 3.265, 21.813], [3.546, 9.204, 17.685], [7.114, 2.937, 23.629], [8.864, 1.79, 23.197], [8.867, 3.268, 21.816], [3.582, 0.215, 16.194], [1.705, 6.328, 16.143], [5.83, 5.068, 17.689], [7.117, 8.192, 23.625], [1.861, 0.542, 21.608], [8.872, 5.796, 21.627], [8.864, 0.543, 21.608], [1.87, 8.512, 21.805], [4.935, 7.599, 18.366], [0.115, 2.937, 23.63], [5.366, 0.539, 21.607], [7.107, 4.634, 19.947], [3.617, 4.38, 22.101], [1.923, 1.052, 19.589], [9.978, 7.31, 18.696], [5.567, 5.942, 19.549], [3.619, 8.194, 23.624], [0.193, 8.965, 17.992], [3.437, 3.971, 17.916], [8.898, 5.904, 19.509], [7.019, 1.974, 19.398], [3.841, 4.812, 19.652], [5.368, 7.044, 23.204], [1.986, 7.852, 17.446], [10.438, 4.611, 19.951], [0.068, 1.921, 19.8], [7.114, 0.496, 23.564], [3.621, 5.749, 23.576], [3.615, 2.012, 20.095], [1.315, 4.733, 17.203], [6.728, 2.192, 16.366], [3.618, 9.628, 22.088], [7.243, 7.226, 19.57], [8.805, 4.692, 17.866], [7.118, 5.749, 23.582], [3.28, 10.189, 13.642], [8.868, 8.515, 21.814], [8.733, 9.807, 17.859], [7.196, 3.355, 17.898], [5.368, 3.264, 21.81], [0.126, 5.749, 23.585], [1.864, 1.79, 23.196], [3.668, 5.621, 16.601], [5.2, 1.008, 19.589], [8.844, 0.794, 19.451], [7.115, 9.965, 19.976], [0.119, 9.63, 22.09], [0.113, 0.495, 23.565], [8.87, 7.047, 23.21], [0.052, 3.457, 18.345], [7.117, 4.382, 22.107], [0.012, 9.853, 19.83], [3.615, 2.938, 23.625], [0.122, 8.193, 23.623], [8.115, 0.644, 15.156], [3.692, 5.48, 12.06], [5.28, 1.081, 16.474], [2.175, 0.245, 15.074], [1.782, 10.293, 18.002], [4.702, 2.356, 17.739], [6.983, 7.411, 16.738], [9.026, 2.168, 17.858], [8.591, 8.842, 14.958], [7.462, 2.375, 12.77], [5.192, 6.687, 16.732], [10.282, 8.538, 14.512], [4.481, 1.764, 12.574], [4.775, 9.341, 14.531], [8.284, 7.19, 15.52], [2.18, 6.285, 14.203], [0.903, 9.574, 15.374], [6.767, 6.126, 12.584], [7.574, 6.01, 14.501]]}, "structure_after_r2SCAN": {"cell_angstrom": [10.5, 10.5, 29.0], "elements": "Si O O Si O O O O O O O O O O Si O O O O Si O Si O Si O O O Si O O Si O Si Si O O O O O Si O O Si Si Si Si Si O O O O O O Si Si O O O Si Si Si Si O O O O O O Si Si O O O O O Hf O O Hf Hf O O O Hf Hf O Hf O Hf O O Hf O O O O O O O O O O Hf Hf O Hf O Hf Hf Hf O O Hf O O O O O O O O Hf O O O O O O Hf O O Hf O Hf Hf O Hf O Hf Hf Hf O O O Pb O Al Al O O O O O O Al Al O Al Al O O Pb O", "tags": "0110000011001011011111110101001001100110111010111110011011000011000001101222211212122212221112222212212111211111211122111211212112221111222121221111111111111111111", "positions_angstrom": [[5.218, 5.362, 8.135], [1.179, 6.078, 11.663], [8.082, 3.888, 9.422], [4.324, 3.213, 6.246], [1.137, 1.319, 6.062], [6.629, 0.207, 6.264], [0.399, 10.289, 8.216], [4.559, 6.758, 7.576], [0.204, 3.68, 9.684], [9.091, 0.191, 12.543], [2.836, 3.386, 5.604], [2.194, 7.564, 6.792], [0.96, 8.069, 9.904], [7.838, 1.337, 8.381], [1.764, 3.927, 9.221], [9.701, 6.032, 10.079], [4.456, 1.588, 6.374], [9.311, 9.384, 10.152], [5.305, 8.516, 12.976], [8.858, 1.772, 12.208], [5.112, 5.325, 9.751], [4.425, 9.787, 9.576], [3.56, 0.062, 10.722], [5.951, 2.031, 11.892], [0.028, 6.51, 5.643], [6.335, 0.322, 11.988], [10.154, 7.907, 7.797], [0.798, 6.489, 10.176], [5.563, 3.87, 5.37], [4.366, 4.037, 7.668], [1.145, 2.506, 13.192], [4.326, 9.26, 6.423], [7.028, 4.199, 6.072], [9.481, 4.671, 9.204], [10.189, 8.394, 12.604], [3.38, 8.829, 8.788], [7.637, 2.713, 6.28], [5.539, 8.902, 10.351], [4.164, 8.161, 15.663], [1.472, 2.885, 6.34], [3.037, 3.652, 10.226], [7.638, 8.526, 11.87], [6.158, 9.247, 11.823], [0.607, 7.782, 6.473], [2.204, 5.506, 12.75], [0.201, 0.11, 6.594], [9.11, 9.233, 11.772], [5.446, 3.748, 11.804], [10.043, 2.619, 12.904], [5.739, 0.024, 14.931], [1.83, 1.513, 12.078], [1.792, 2.91, 7.932], [9.182, 0.542, 6.283], [4.299, 4.484, 10.923], [7.736, 2.296, 9.644], [9.522, 5.233, 7.693], [6.274, 2.103, 10.259], [10.07, 7.07, 15.47], [10.381, 8.952, 9.029], [7.81, 1.194, 6.779], [5.103, 0.162, 6.816], [3.623, 8.076, 7.362], [1.704, 5.59, 9.103], [8.921, 1.814, 10.619], [5.194, 0.178, 8.424], [0.514, 9.245, 5.759], [6.644, 5.122, 7.367], [0.252, 3.848, 5.867], [9.777, 5.136, 6.106], [3.249, 0.722, 12.168], [1.79, 3.979, 13.132], [8.309, 4.967, 5.384], [1.407, 1.827, 14.623], [5.123, 8.558, 21.486], [5.124, 5.839, 21.302], [1.626, 7.094, 22.883], [1.625, 5.84, 21.302], [1.656, 2.605, 17.885], [6.759, 8.781, 18.023], [5.121, 1.838, 22.875], [5.321, 10.298, 17.59], [3.371, 0.545, 23.24], [3.458, 9.952, 19.45], [6.872, 9.676, 21.772], [-0.127, 4.431, 21.789], [1.62, 3.314, 21.493], [3.327, 9.206, 17.472], [6.869, 2.986, 23.309], [8.62, 1.838, 22.878], [8.622, 3.317, 21.496], [3.401, 0.21, 15.988], [1.533, 6.36, 15.97], [5.638, 5.11, 17.395], [6.872, 8.24, 23.305], [1.616, 0.59, 21.288], [8.627, 5.845, 21.308], [8.619, 0.592, 21.289], [1.625, 8.56, 21.485], [4.71, 7.618, 18.105], [-0.13, 2.985, 23.311], [5.121, 0.588, 21.288], [6.876, 4.664, 19.638], [3.372, 4.428, 21.782], [1.639, 1.086, 19.28], [9.606, 7.414, 18.339], [5.327, 5.961, 19.251], [3.374, 8.242, 23.304], [-0.038, 9.016, 17.635], [3.168, 3.942, 17.674], [8.645, 5.944, 19.193], [6.774, 2.015, 19.093], [3.605, 4.816, 19.38], [5.124, 7.092, 22.884], [1.755, 7.859, 17.3], [10.199, 4.677, 19.629], [-0.2, 1.983, 19.499], [6.869, 0.544, 23.244], [3.376, 5.797, 23.256], [3.346, 2.053, 19.75], [1.082, 4.748, 16.948], [6.483, 2.232, 16.058], [3.374, 9.677, 21.768], [6.984, 7.249, 19.291], [8.561, 4.742, 17.548], [6.874, 5.797, 23.262], [3.091, 10.187, 13.49], [8.624, 8.563, 21.494], [8.473, 9.893, 17.508], [6.956, 3.394, 17.586], [5.123, 3.313, 21.49], [-0.119, 5.798, 23.265], [1.619, 1.838, 22.876], [3.45, 5.611, 16.406], [4.954, 1.059, 19.288], [8.594, 0.837, 19.132], [6.908, 9.99, 19.666], [-0.126, 9.679, 21.77], [-0.132, 0.544, 23.245], [8.626, 7.095, 22.89], [-0.208, 3.497, 18.037], [6.872, 4.431, 21.787], [-0.228, 9.915, 19.488], [3.37, 2.986, 23.305], [-0.122, 8.241, 23.304], [7.935, 0.617, 15.044], [3.661, 5.524, 12.011], [5.07, 1.088, 16.216], [1.982, 0.23, 14.924], [1.564, 10.328, 17.707], [4.477, 2.376, 17.45], [6.747, 7.416, 16.43], [8.773, 2.202, 17.534], [8.435, 8.798, 14.74], [7.417, 2.386, 12.712], [4.964, 6.692, 16.474], [10.129, 8.516, 14.344], [4.44, 1.735, 12.549], [4.587, 9.314, 14.354], [8.124, 7.152, 15.306], [2.093, 6.406, 14.064], [0.692, 9.573, 15.262], [7.105, 5.884, 12.255], [7.609, 5.894, 14.258]]}, "run_times": ["melt and quench of 2 cells with the learned potential PET-MAD, 64 runs (163 atoms): 2,264 to 5,360 s each on 4 vCPUs (AMD EPYC, Intel Xeon).", "r²SCAN relaxation, 128 runs (163 atoms): 98 to 851 s each on 16 vCPUs (AMD EPYC, Intel Xeon).", "HSE06 single point, 4 runs (163 atoms): 408 to 839 s each on 16 vCPUs (AMD EPYC, Intel Xeon)."]}